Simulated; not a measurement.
{"film": "amorphous In–Zn oxide (In:Zn = 1:2)", "defect": "none", "method": "Plane-wave PAW DFT in VASP 6.6.1, with the potentials In_d, Ga_d_GW, Zn, O and H, at 450 eV, in a periodic amorphous cell of about 72 metal atoms, made self-consistent at the one k-point (¼, ¼, ¼). Each run begins with a rough one in PBEsol, which in a charged cell gives a BRMIX warning, as it starts from neutral atoms. Every run is a single point at a structure that r²SCAN relaxed in our DFT code, in a cell that a learned potential had quenched. r²SCAN and LAK are meta-GGAs, and HSE06 is a screened hybrid. A quadrupole coupling, as NMR sees it, is C_Q = eQV_zz/h, where V_zz is the largest principal value in size of the electric field gradient at the nucleus, with the atoms at rest and no spin. η is that tensor's asymmetry, from 0 to 1, and near 1 the sign of C_Q means little. Q is 2.85783 for ²H, −25.58 for ¹⁷O, 772 for ¹¹⁵In, 107 for ⁷¹Ga and 122 for ⁶⁷Zn, in mb (Pyykkö, Mol. Phys. 116, 1328, 2018), the last good to 8%. The cores are frozen, so their polarisation is left out. Semicore r²SCAN frees the s and p shells under the metals' d shells, with their _sv_GW potentials at 520 eV. In, Ga and Zn count as bonded to O within 2.65, 2.35 and 2.5 Å, and to H within 2.45, 2.2 and 2.25, and H to O within 1.3.", "film's_making": "The film is modelled by 7 cubic, periodic and stoichiometric cells of 156 atoms, with no surface and no hydrogen of their own. A learned potential cooled each from a melt, at 10 K/ps from 1,900 to 700 K, at no pressure. 1 more of this film's cells was dropped for beginning to crystallise. r²SCAN relaxed the cells to zero pressure, though a cube keeps a shear stress of about 1 GPa, and aged them: it put a vacancy (neutral, and +2) or a proton at each O, or a hydride beside each metal atom, relaxed, undid that and relaxed again, and kept any form that was over 0.04 eV lower with no O–O or metal–metal bond. A wider search can still find lower ones. A sputtered or ALD film isn't made so, and its structure may differ.", "known_errors": "Against PySCF's r²SCAN with all electrons in 11 small molecules, the gradients at In, Ga and Zn were on average 10 to 12% too small with the usual potentials, and 2 to 4% with semicore ones, which free the next s and p shells. With either they were about 4% too small at O, and 3% too large at H. In four cells of amorphous InGaZnO₄, semicore potentials raised In's by 10%, Ga's by 9% and Zn's by 4%. No value here is corrected for that. In five defects' cells with the usual potentials, a cutoff of 600 eV or four k-points moved an element's in r²SCAN by under 1% on average. No larger cell was tried, and no second code has repeated a film.", "lab_check": "Against seven measured couplings of Zn, Ga and O in crystalline oxides and hydroxides, r²SCAN's median miss was 20%, which misses our bar of 15%, LAK's 20% and HSE06's 18%. r²SCAN's were 20 to 26% too small at three Ga, 43% at the one Zn, and up to 17% too large at three O. With semicore potentials, which we tried afterwards, its median miss was 18%. We found none at In or H, or in a film.", "series": "Quadrupole couplings: perfect cells of amorphous In–Zn oxide (In:Zn = 1:2)", "cell": {"name": "cell 5", "atoms": "In24 Zn48 O84", "side_Å": 12.48, "film's_density_g/cm³": 6.17}, "¹¹⁵In": {"columns": "the atom (and its neighbours), its shortest and longest bonds in Å, C_Q in MHz in r²SCAN, LAK, HSE06 and semicore r²SCAN, and η in r²SCAN", "rows": ["0 (5 O) 2.02 2.26 250 248 265 275 0.96", "1 (6 O) 2.14 2.24 -138 -137 -145 -157 0.77", "2 (6 O) 2.08 2.25 -155 -154 -163 -165 0.56", "3 (6 O) 2.10 2.46 141 139 148 153 0.70", "4 (6 O) 2.06 2.40 -95 -94 -99 -97 0.72", "5 (4 O) 2.05 2.10 -209 -208 -223 -224 0.40", "6 (5 O) 2.07 2.20 -181 -181 -190 197 0.98", "7 (6 O) 2.10 2.31 -171 -170 -180 -180 0.37", "8 (4 O) 2.01 2.08 158 156 168 170 0.82", "9 (6 O) 2.08 2.31 197 196 205 216 0.54", "10 (6 O) 2.09 2.36 234 232 247 259 0.94", "11 (6 O) 2.15 2.48 251 249 266 272 0.45", "12 (5 O) 2.04 2.28 -284 -284 -300 305 0.91", "13 (6 O) 2.10 2.34 188 186 197 199 0.32", "14 (6 O) 2.15 2.28 -54 -53 -58 -52 0.17", "15 (6 O) 2.06 2.22 -158 -158 -168 -170 0.36", "16 (5 O) 2.06 2.31 229 228 243 251 0.97", "17 (6 O) 2.09 2.32 -224 -222 -237 -252 0.56", "18 (5 O) 2.08 2.25 245 243 260 281 0.77", "19 (6 O) 2.10 2.28 111 110 118 -127 0.99", "20 (6 O) 2.06 2.36 165 163 171 173 0.95", "21 (5 O) 2.06 2.33 -276 -275 -294 -302 0.59", "22 (5 O) 2.10 2.33 -131 -129 -139 -152 0.73", "23 (4 O) 2.05 2.23 254 252 272 270 0.88"], "mean_size_of_C_Q_MHz": {"all": {"r²SCAN": 188, "LAK": 186, "HSE06": 198, "semicore r²SCAN": 204}, "the 3 with 4 O": {"r²SCAN": 207, "LAK": 205, "HSE06": 221, "semicore r²SCAN": 221}, "the 7 with 5 O": {"r²SCAN": 228, "LAK": 227, "HSE06": 241, "semicore r²SCAN": 252}, "the 14 with 6 O": {"r²SCAN": 163, "LAK": 162, "HSE06": 171, "semicore r²SCAN": 177}}}, "⁶⁷Zn": {"columns": "the atom (and its neighbours), its shortest and longest bonds in Å, C_Q in MHz in r²SCAN, LAK, HSE06 and semicore r²SCAN, and η in r²SCAN", "rows": ["24 (4 O) 1.89 2.05 -21.9 -22.2 -23.0 -22.4 0.37", "25 (4 O) 1.92 2.06 21.2 21.7 21.5 22.7 0.55", "26 (4 O) 1.92 2.10 15.4 15.6 15.6 16.0 0.63", "27 (4 O) 1.93 2.07 -16.2 -16.5 -16.8 -16.9 0.57", "28 (4 O) 1.90 2.05 26.2 26.8 26.5 27.1 0.42", "29 (4 O) 1.96 2.11 22.6 23.2 23.0 24.1 0.94", "30 (5 O) 1.94 2.32 27.2 27.8 27.5 27.4 0.39", "31 (4 O) 1.94 2.05 -11.9 -12.1 -12.2 -12.5 0.65", "32 (5 O) 2.01 2.22 24.3 24.8 24.3 25.4 0.21", "33 (4 O) 1.94 2.05 -20.0 -20.4 -21.0 -21.6 0.74", "34 (4 O) 1.92 2.04 19.5 19.8 20.0 19.7 0.70", "35 (4 O) 1.89 2.12 -14.3 -14.5 -14.7 -15.3 0.47", "36 (4 O) 1.90 2.15 29.6 30.2 29.9 31.0 0.70", "37 (4 O) 1.87 2.09 -23.2 -23.4 -24.3 -24.0 0.62", "38 (4 O) 1.91 2.03 -18.6 -19.0 -19.4 -18.6 0.56", "39 (4 O) 1.91 1.95 12.2 12.4 12.5 12.2 0.81", "40 (4 O) 1.90 2.14 25.7 26.2 26.3 26.1 0.77", "41 (4 O) 1.95 2.02 -11.7 -11.9 -12.1 -12.1 0.72", "42 (4 O) 1.90 1.99 13.9 14.2 14.2 13.4 0.45", "43 (4 O) 1.93 2.01 -8.9 -9.0 -9.2 -8.5 0.81", "44 (5 O) 2.09 2.27 19.0 19.5 19.2 20.7 0.27", "45 (4 O) 1.90 2.06 23.1 23.6 23.6 22.9 0.47", "46 (4 O) 1.90 2.07 22.4 22.8 22.9 22.7 0.45", "47 (4 O) 1.91 2.01 -18.6 -18.9 -19.7 -18.2 0.27", "48 (4 O) 1.92 1.97 -13.6 -13.9 -14.2 -13.9 0.82", "49 (4 O) 1.99 2.04 -16.4 -16.7 -17.1 -17.9 0.91", "50 (4 O) 1.90 2.06 18.4 18.7 18.7 18.6 0.83", "51 (4 O) 1.92 2.11 24.6 24.9 25.1 24.7 0.59", "52 (4 O) 1.94 2.02 -13.5 -13.7 -14.2 -14.4 0.37", "53 (4 O) 1.97 2.04 21.1 21.5 21.6 22.6 0.79", "54 (4 O) 1.92 2.07 21.4 21.8 21.6 21.9 0.66", "55 (4 O) 1.96 2.03 21.0 21.4 21.2 22.4 0.24", "56 (4 O) 1.93 2.13 24.8 25.3 25.3 24.7 0.15", "57 (4 O) 1.99 2.04 17.4 17.8 17.8 18.1 0.15", "58 (4 O) 1.94 2.08 20.9 21.4 21.1 21.9 0.83", "59 (4 O) 1.94 2.06 38.7 39.3 38.8 40.2 0.26", "60 (5 O) 1.99 2.18 14.2 14.7 14.6 15.3 0.24", "61 (4 O) 1.92 2.05 -24.0 -24.2 -25.4 -24.7 0.29", "62 (5 O) 2.04 2.35 -16.2 -16.6 -16.5 -17.2 0.85", "63 (4 O) 1.92 2.05 42.1 42.7 42.3 43.8 0.54", "64 (5 O) 1.99 2.15 -6.2 -6.4 -6.4 -5.9 0.78", "65 (4 O) 1.96 1.99 13.3 13.7 13.9 13.8 0.53", "66 (4 O) 1.97 2.11 16.1 16.5 16.6 16.0 0.73", "67 (4 O) 1.97 2.00 16.7 17.0 17.0 17.3 0.84", "68 (4 O) 1.96 2.05 -17.1 -17.4 -17.9 -18.4 0.47", "69 (4 O) 1.95 2.01 7.1 7.3 7.4 7.8 0.47", "70 (4 O) 1.90 1.99 13.3 13.4 13.5 13.3 0.38", "71 (4 O) 1.95 2.03 22.6 23.0 22.9 24.6 0.62"], "mean_size_of_C_Q_MHz": {"all": {"r²SCAN": 19.3, "LAK": 19.7, "HSE06": 19.8, "semicore r²SCAN": 20.0}, "the 42 with 4 O": {"r²SCAN": 19.6, "LAK": 19.9, "HSE06": 20.1, "semicore r²SCAN": 20.2}, "the 6 with 5 O": {"r²SCAN": 17.9, "LAK": 18.3, "HSE06": 18.1, "semicore r²SCAN": 18.7}}}, "¹⁷O": {"columns": "the atom (and its neighbours), its shortest and longest bonds in Å, C_Q in MHz in r²SCAN, LAK, HSE06 and semicore r²SCAN, and η in r²SCAN", "rows": ["72 (InZn3) 1.95 2.21 -1.76 -1.69 -1.87 -1.75 0.57", "73 (InZn3) 1.95 2.16 2.88 2.76 2.98 2.86 0.37", "74 (InZn3) 1.92 2.10 -2.66 -2.47 -2.83 -2.65 0.40", "75 (In2Zn2) 2.02 2.20 -3.18 -3.02 -3.31 -3.15 0.41", "76 (Zn4) 1.90 1.98 1.93 1.82 2.00 1.92 0.83", "77 (In2Zn2) 2.01 2.34 -3.76 -3.52 -3.96 -3.75 0.27", "78 (In2Zn2) 1.95 2.16 2.31 2.19 2.45 2.31 0.67", "79 (In2Zn2) 1.96 2.25 -3.58 -3.39 -3.81 -3.57 0.57", "80 (In2Zn2) 1.93 2.26 2.69 2.50 2.84 2.67 0.63", "81 (In4) 2.18 2.25 1.88 1.79 1.98 1.87 0.36", "82 (InZn3) 1.93 2.21 2.08 -2.02 2.18 2.08 0.99", "83 (In3Zn2) 2.11 2.32 -2.17 -2.04 -2.35 -2.16 0.81", "84 (In2Zn) 2.02 2.18 1.86 1.77 1.93 1.85 0.83", "85 (In3) 2.08 2.16 4.94 4.54 5.25 4.94 0.23", "86 (InZn3) 1.92 2.22 0.93 0.92 0.89 0.92 0.48", "87 (In2Zn) 1.93 2.22 5.54 5.20 5.81 5.54 0.30", "88 (In2Zn2) 2.04 2.28 -2.79 -2.67 -2.97 -2.78 0.64", "89 (In3Zn) 1.90 2.21 -2.42 -2.31 -2.47 -2.40 0.38", "90 (In2Zn2) 2.04 2.13 -1.64 -1.56 -1.73 -1.64 0.51", "91 (InZn3) 1.97 2.15 2.05 1.94 2.13 2.04 0.52", "92 (In2Zn2) 1.94 2.24 1.78 1.77 1.73 1.74 0.67", "93 (InZn3) 1.94 2.24 -1.49 -1.38 -1.53 -1.49 0.76", "94 (In3Zn) 1.99 2.40 -1.92 -1.79 -2.03 -1.91 0.45", "95 (InZn3) 1.98 2.33 3.58 3.38 3.72 3.57 0.51", "96 (In2Zn2) 1.99 2.20 -2.01 -1.96 -2.06 -2.00 0.81", "97 (In2Zn2) 1.99 2.22 2.62 2.54 2.66 2.58 0.22", "98 (InZn3) 1.94 2.36 1.67 1.53 1.75 1.67 0.70", "99 (InZn3) 1.93 2.18 -2.85 -2.69 -3.03 -2.84 0.29", "100 (In2Zn2) 1.90 2.22 -3.10 -2.94 -3.24 -3.08 0.46", "101 (In2Zn2) 1.92 2.33 -2.70 -2.58 -2.81 -2.69 0.75", "102 (InZn3) 1.90 2.35 -1.28 -1.28 -1.23 -1.25 0.67", "103 (In3) 2.04 2.10 4.25 3.93 4.50 4.23 0.96", "104 (In2Zn2) 1.99 2.21 2.88 2.77 2.94 2.86 0.58", "105 (Zn4) 1.94 1.99 1.68 1.60 1.75 1.67 0.44", "106 (InZn3) 2.03 2.17 3.23 3.06 3.42 3.22 0.99", "107 (In3Zn) 1.92 2.48 -1.96 -1.88 -2.02 -1.94 0.55", "108 (Zn4) 1.97 1.98 1.52 1.54 1.57 1.51 0.14", "109 (InZn3) 1.90 2.20 -1.87 -1.73 -2.01 1.88 1.00", "110 (In2Zn2) 2.02 2.15 -2.18 -2.01 -2.33 -2.17 0.59", "111 (InZn3) 1.92 2.28 4.24 4.00 4.40 4.23 0.13", "112 (InZn3) 1.95 2.18 2.03 1.99 1.99 2.01 0.67", "113 (In2Zn2) 1.97 2.28 -3.24 -3.01 -3.46 -3.22 0.64", "114 (InZn3) 1.90 2.22 1.70 1.59 1.67 1.68 0.59", "115 (InZn3) 1.96 2.23 3.79 3.66 3.91 3.77 0.18", "116 (InZn3) 1.99 2.27 -3.78 3.53 -4.01 -3.75 0.99", "117 (Zn4) 1.95 2.04 2.82 2.67 2.92 2.80 0.82", "118 (In2Zn2) 2.02 2.46 -2.30 -2.18 -2.46 -2.28 0.38", "119 (Zn4) 1.96 2.09 2.16 2.03 2.24 2.14 0.66", "120 (Zn4) 1.94 2.07 -3.18 -3.06 -3.29 -3.15 0.85", "121 (InZn3) 1.94 2.14 -1.26 -1.22 -1.28 -1.25 0.76", "122 (In2Zn) 1.96 2.06 4.26 3.92 4.53 4.26 0.41", "123 (In2Zn2) 1.96 2.24 -1.72 -1.62 -1.83 -1.71 0.65", "124 (In2Zn) 1.91 2.10 4.84 4.44 5.13 4.84 0.25", "125 (InZn4) 1.94 2.26 -1.37 -1.26 -1.54 -1.36 0.28", "126 (In2Zn) 1.92 2.08 4.43 4.13 4.66 4.41 0.93", "127 (Zn4) 1.92 1.99 -2.38 -2.33 -2.44 -2.37 0.39", "128 (In3Zn) 2.05 2.24 1.23 1.19 1.25 1.20 0.22", "129 (Zn4) 1.95 2.06 -2.11 -2.00 -2.12 -2.10 0.74", "130 (In2Zn2) 1.99 2.26 -1.57 -1.50 -1.61 -1.55 0.50", "131 (InZn3) 1.97 2.10 -1.61 -1.43 -1.81 -1.62 0.42", "132 (InZn3) 1.91 2.26 -1.51 -1.41 -1.58 -1.52 0.02", "133 (In2Zn2) 2.03 2.24 4.16 3.93 4.34 4.14 0.76", "134 (InZn3) 1.91 2.22 2.11 2.04 2.09 2.09 0.41", "135 (Zn4) 1.98 2.02 -2.51 -2.40 -2.57 -2.49 0.29", "136 (In2Zn2) 1.97 2.25 1.73 1.58 1.87 1.74 0.80", "137 (In3Zn) 1.94 2.28 -2.99 -2.83 -3.09 -2.96 0.77", "138 (In3Zn) 2.05 2.18 2.70 2.53 2.91 2.70 0.81", "139 (In2Zn) 1.89 2.09 4.61 4.28 4.88 4.61 0.19", "140 (In3Zn) 2.01 2.23 2.14 2.00 2.30 2.14 0.75", "141 (InZn3) 1.94 2.35 -3.18 -2.98 -3.34 -3.17 0.41", "142 (In3Zn) 2.07 2.31 -2.46 -2.33 -2.64 -2.45 0.61", "143 (Zn3) 1.87 1.92 2.43 2.22 2.58 2.42 0.38", "144 (InZn3) 1.96 2.21 -1.87 -1.80 -1.99 -1.87 0.81", "145 (InZn3) 1.96 2.16 0.74 0.65 0.84 0.75 0.38", "146 (In3Zn) 1.99 2.32 -3.75 -3.56 -3.96 -3.71 0.92", "147 (InZn3) 1.97 2.05 -3.15 -3.05 -3.31 -3.14 0.77", "148 (Zn4) 1.90 2.10 1.84 1.81 1.86 1.83 0.49", "149 (In4) 2.08 2.35 -2.27 -2.06 -2.45 -2.27 0.37", "150 (In2Zn2) 1.97 2.27 3.24 3.04 3.41 3.24 0.47", "151 (In3Zn) 1.89 2.36 1.29 1.19 1.32 1.28 0.63", "152 (Zn4) 1.94 2.01 2.08 1.94 2.13 2.08 0.86", "153 (Zn4) 1.92 2.07 -1.48 -1.35 -1.56 -1.48 0.74", "154 (InZn3) 1.96 2.18 3.13 3.06 3.21 3.11 0.80", "155 (In2Zn2) 1.96 2.23 2.82 2.69 2.95 2.82 0.62"], "mean_size_of_C_Q_MHz": {"all": {"r²SCAN": 2.55, "LAK": 2.4, "HSE06": 2.66, "semicore r²SCAN": 2.53}, "the 9 with 3 metals": {"r²SCAN": 4.13, "LAK": 3.82, "HSE06": 4.36, "semicore r²SCAN": 4.12}, "the 73 with 4 metals": {"r²SCAN": 2.37, "LAK": 2.25, "HSE06": 2.47, "semicore r²SCAN": 2.36}}}, "run_times": ["r²SCAN ground state, with core levels and field gradients, in VASP (156 atoms): 573 s on 16 vCPUs (AMD EPYC).", "LAK ground state, with core levels and field gradients, in VASP (156 atoms): 672 s on 16 vCPUs (Intel Xeon).", "HSE06 ground state, with core levels and field gradients, in VASP (156 atoms): 1,912 s on 16 vCPUs (Intel Xeon).", "semicore r²SCAN ground state, with core levels and field gradients, in VASP (156 atoms): 1,653 s on 16 vCPUs (AMD EPYC)."]}